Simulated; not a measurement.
{"material": "amorphous Si₅₄Al₂₆Y₁₄B₆ oxynitride with 45% N", "nominal_atomic_percent": {"Al": 10.63, "B": 2.45, "N": 26.59, "O": 32.5, "Si": 22.09, "Y": 5.73}, "how_its_cells_were_made": "The learned potential PET-MAD-S 1.6 cooled 6 melts of about 101 atoms (starting temperature 4000 to 4400 K) at 110 to 120 K/ps, with its pressure corrected to DFT's, to 45% of their starting temperature, and then to 300 K in a few ps. VASP, in r²SCAN+rVV10 without spin, then relaxed each glass's atoms and volume at 0 K. Springs kept the hot anions from pairing. So fast a quench leaves more disorder than a real glass has, and the composition may really crystallise or unmix.", "caution": "Some of these results are doubtful; see the notes after them.", "cells": 6, "density": {"method": "The volume that VASP's r²SCAN+rVV10 gave after the learned potential's quench.", "known_error": "It was 4% from the measured density (root mean square) in 45 oxide glasses and dense films.", "g_per_cm3": 3.23}, "thermal_conductivity": {"method": "Calculated by the harmonic theory of Allen and Feldman, in r²SCAN+rVV10 without spin, by our plane-wave PAW DFT code. That relaxed each cell's atoms again at its volume, to 0.003 eV/Å, and found its force constants by perturbation theory, at 500 eV and Γ. They were interpolated to 4×4×4 wavevectors, with the long-ranged forces of the Born charges. A mode's diffusivity sums its couplings to the others by the heat flux, and we gave that sum's delta function a Gaussian's standard deviation of 1.5 to 1.6 meV, which is four spacings of the lower half of the modes. The modes have Bose–Einstein statistics, and the structure is frozen at every temperature. Anharmonicity, the long free paths of sound waves, any electrons' heat and a film's interfaces are left out.", "known_error": "It usually reads low, and it failed its check on films. For about 55 bulk oxide glasses at room temperature, it gave a median 0.8 of the measured value, and 0.65 to 1.1 for eight in ten. About a quarter of those were measured as diffusivities, which we multiplied by our own heat capacities. For 19 oxide and nitride films the median was 0.8 too, but that range was 0.5 to 1.6, and it predicted the changes between one laboratory's films no better than assuming none. In–Zn and In–Ga–Zn oxides read 0.45 to 0.75, and no oxide of Hf or Zr could be checked. Other temperatures are nearly unchecked, and the cold values can be much lower still, as Si₃N₄'s was at 100 K.", "numerical_tests": "In tests on three to fourteen oxide cells each, other k-points, a higher cutoff or HSE06 moved the value at 300 K by under 2%. Twice the atoms moved Al₂O₃'s by 2%, and SiO₂'s by −1 ± 8%. VASP's force constants, with our own sum, agreed within 3% in two cells.", "at_300_k_w_per_m_k": 1.0, "its_standard_error_over_the_cells": 0.03, "by_cell_at_300_k_w_per_m_k": {"1": 1.09, "2": 0.924, "3": 0.935, "4": 1.06, "5": 0.961, "6": 1.05}, "thermal_diffusivity_at_300_k_mm2_per_s": 0.476, "by_temperature_w_per_m_k": {"100 K": 0.416, "150 K": 0.631, "200 K": 0.793, "250 K": 0.913, "300 K": 1.0, "400 K": 1.12, "500 K": 1.2, "600 K": 1.24}}, "minimum_thermal_conductivity": {"method": "Cahill and Pohl's formula, for comparison, with the speeds of sound from Voigt's averages of VASP's r²SCAN+rVV10 elastic constants. For those a learned potential proposed how the ions follow a strain.", "known_error": "For about 75 oxides and nitrides, the value at 300 K was a median 1.0 times the measured one, and 0.7 to 1.6 for eight in ten. Such cells' Young's moduli average about a fifth under the measured ones, so the speeds are probably a tenth low.", "longitudinal_and_transverse_speeds_km_per_s": [7.58, 4.19], "at_300_k_w_per_m_k": 1.3, "at_high_temperature_w_per_m_k": 1.7}, "thermodynamics": {"method": "Our harmonic sums over the same r²SCAN+rVV10 modes of our DFT code, at constant volume.", "known_error": "They weren't checked against measurements. They leave out anharmonicity, expansion, the glass transition and the configurational entropy.", "heat_capacity_j_per_g_k": {"100 K": 0.201, "150 K": 0.34, "200 K": 0.462, "250 K": 0.566, "300 K": 0.651, "400 K": 0.776, "500 K": 0.857, "600 K": 0.911}, "vibrational_entropy_at_300_k_j_per_k_and_mole_of_atoms": 13.1, "zero_point_energy_mev_per_atom": 99.7}, "vibrations": {"method": "Our sums over the same harmonic r²SCAN+rVV10 modes and Allen–Feldman diffusivities of our DFT code, with the cells pooled. A participation ratio is 1 where all atoms share a mode's energy equally.", "known_error": "They weren't checked against measurements. In four cells of various glasses, VASP's wavenumbers agreed within about 5 cm⁻¹ (root mean square). So small a cell describes the lowest band poorly, and overstates a localised mode's participation ratio.", "columns": ["per cent of the modes", "their mean diffusivity in mm²/s", "per cent of the conductivity at 300 K", "their mean participation ratio at Γ", "per cent of the infrared intensity at Γ, by the Born charges of every cell"], "by_wavenumber_per_cm": {"0 to 100": [3.2, 1.029, 11.4, 0.16, 0.5], "100 to 200": [11.1, 0.613, 22.4, 0.32, 1.9], "200 to 300": [13.1, 0.547, 22.1, 0.45, 3.3], "300 to 400": [13.0, 0.498, 17.9, 0.46, 5.4], "400 to 500": [11.7, 0.411, 11.5, 0.44, 7.5], "500 to 600": [9.2, 0.335, 6.2, 0.38, 8.0], "600 to 700": [8.1, 0.252, 3.3, 0.32, 7.8], "700 to 800": [7.3, 0.179, 1.7, 0.22, 13.5], "800 to 900": [7.4, 0.205, 1.5, 0.21, 18.2], "900 to 1000": [6.8, 0.202, 1.1, 0.16, 13.7], "1000 to 1100": [5.3, 0.214, 0.7, 0.13, 11.2], "1100 to 1200": [2.4, 0.169, 0.2, 0.08, 4.5], "1200 to 1300": [0.8, 0.05, 0.0, 0.02, 1.8], "1300 to 1400": [0.3, 0.026, 0.0, 0.02, 0.8], "1400 to 1500": [0.2, 0.053, 0.0, 0.02, 0.4], "1700 to 1800": [0.1, 0.032, 0.0, 0.02, 0.4], "1800 to 1900": [0.1, 0.04, 0.0, 0.02, 0.8]}}, "dielectric_response": {"method": "Perturbation theory in r²SCAN+rVV10 by our DFT code, on a shifted 2×2×2 mesh, with the ions' part from the harmonic modes at Γ. One soft mode can dominate that part in a cell, so these are medians over every cell.", "known_error": "These weren't themselves checked against measurements. In 356 oxide cells both constants were a median 2% above those of a method in VASP, whose static constant erred by about 25% against measured oxides. That one was 1.6 to 1.8 times too high for five of nine films with much La or Zr, and only 0.4 to 0.6 of the four highest measured constants, those of Nb₂O₅, SrTa₂O₆, LaLuO₃ and a bismuth borate.", "electronic_dielectric_constant": 3.41, "static_dielectric_constant": 9.42, "mean_born_charges_e": {"Al": 2.77, "B": 2.09, "N": -2.31, "O": -1.97, "Si": 3.16, "Y": 3.67}}, "notes_on_the_results": {"caution": ["In these cells, as last relaxed in r²SCAN+rVV10 by our DFT code, boron has only two neighbours within 2 Å at 3 of 15 sites. The learned potential's fast quench often leaves such atoms, which a real glass needn't have. In r²SCAN+rVV10, cells with them typically have a harmonic mode at 1,800 to 2,100 cm⁻¹, which cells without them lack."]}, "run_times": ["r²SCAN+rVV10 relaxation, perturbation theory with a field and Allen–Feldman sums in our DFT code, 6 runs (98 to 103 atoms): 234 to 452 s each on 16 vCPUs (AMD EPYC)."]}